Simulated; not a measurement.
{"formula": "NaCl", "space_group": "Fm-3m", "property": "the elastic constants, and the bulk, shear and Young's moduli, in a hybrid", "method": {"name": "small strains in a hybrid, starting from the crystal as relaxed in r²SCAN0", "program": "dft", "run_in": "r²SCAN0", "as_run": ["The DFT code strained the relaxed crystal in r²SCAN0. Its stresses are corrected for a coarse k-mesh by runs of r²SCAN."], "in_general": "The crystal is strained slightly along each independent direction, in the hybrid that relaxed it and its own magnetic order. Each cell's atoms are relaxed on a coarse k-mesh, and r²SCAN's change of stress on a fine one corrects for that, except in a magnetic or correlated insulator, or where a strain nearly closes r²SCAN's gap. The moduli are Hill's means at 0 K. The DFT code relaxes the crystal and each strained cell's atoms, and gives the stresses. Our own scripts combine them and fit the constants."}, "notes": ["The DFT code strained the relaxed crystal in r²SCAN0. Its stresses are corrected for a coarse k-mesh by runs of r²SCAN."], "structure": {"cell": {"a": 5.597}, "sites": [["Na", "4a", 0, 0, 0], ["Cl", "4b", 0.5, 0.5, 0.5]], "relaxed_in": "r²SCAN0", "starting_structure": "a measured one from the Crystallography Open Database"}, "values": {"bulk_modulus_in_GPa": 28, "shear_modulus_in_GPa": 17, "Young's_modulus_in_GPa": 43}, "notes_on_the_results": {"notes": ["Elastic constants in GPa (atoms relaxed under strains of about 1%): C₁₁ = 59.1, C₁₂ = 11.7, C₄₄ = 13.9.", "A polycrystal, by Hill's mean: bulk modulus 27.5 GPa, shear modulus 17.2 GPa, Young's modulus 42.8 GPa, Poisson's ratio 0.24.", "Held at the hybrid's lattice and not its own, and with its atoms relaxed, r²SCAN gives a bulk modulus of 28.3 GPa and a shear modulus of 17.4 GPa."]}, "run_times": {"this_calculation": ["r²SCAN relaxation in a fixed cell for the elastic constants, 3 runs (2 atoms, 432 k-points, 1 step): 2 to 4 s each on 4 vCPUs (AMD EPYC), summing to 8 s.", "r²SCAN0 relaxation in a fixed cell for the elastic constants, 2 runs (2 atoms, 4×4×4 k-mesh, 1 step): 6 s each on 16 vCPUs.", "r²SCAN single point for the elastic constants, 4 runs (2 atoms): from 1 s (4×4×4 k-mesh) to 1 s (432 k-points) on 4 vCPUs (AMD EPYC), summing to 4 s.", "Together these used 4.0 vCPU-minutes."]}}